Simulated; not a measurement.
{"formula": "CsPb", "space_group": "I4_1/acd", "property": "phonon spectrum", "method": {"name": "harmonic phonons by finite displacements in r²SCAN", "program": "The DFT code for the forces and phonopy 4.13 for the interpolation, with our own scripts for the force constants and sums", "known_error": "In our tests of r²SCAN on insulators without moments, the highest optical frequency at Γ, without any longitudinal shift, was typically 1.3% from the measured one (91 crystals) and the entropy at 298 K 1.2% (62), with nine in ten within about 6 and 4%, but one soft polar mode was 30% too low."}, "notes": ["The LO–TO splitting is from Born charges and ε∞ found by perturbation theory with r²SCAN.", "The sums over the modes are given whether or not the crystal survives to each temperature, and leave out anharmonicity and thermal expansion.", "An instability between the calculated wavevectors could be missed, as could a weak one to a uniform strain.", "The Debye temperature is that of a Debye spectrum with the same mean frequency, and can lie far from the usual one, which rests on the sound waves.", "The dispersion's lines are in the reciprocal axes of the conventional cell, and run from Γ up to the wave that doubles the primitive cell. A point with * is interpolated, which is least sure for the lowest branches, and can make a real mode imaginary. At ζ = 0 the longitudinal modes have their shift for that direction. Only the lowest and the highest modes are listed, and … stands for the rest.", "The vibrations are calculated without spin–orbit coupling, which can shift them with such heavy atoms."], "caution": "The crystal's structure or ground state is in some doubt; see the notes after the results.", "structure": {"origin_choice": 2, "cell": {"a": 12.432, "c": 20.295}, "sites": [["Cs", "16e", 0.1412, 0, 0.25], ["Cs", "16f", 0.1194, 0.3694, 0.125], ["Pb", "32g", 0.0616, 0.1417, 0.4293]], "relaxed_in": "r²SCAN", "starting_structure": "a calculated one from the Open Quantum Materials Database"}, "values": {"has_imaginary_modes": false, "highest_frequency_cm-1": 133, "optical_frequencies_at_gamma_cm-1": [21, 21, 23, 23, 25, 25, 27, 27, 27, 27, 27, 27, 28, 28, 28, 29, 29, 30, 30, 30, 31, 33, 33, 33, 34, 34, 34, 34, 35, 36, 36, 38, 39, 40, 42, 42, 42, 43, 43, 44, 44, 46, 46, 46, 46, 48, 48, 48, 48, 50, 50, 50, 50, 50, 53, 53, 54, 54, 55, 55, 56, 57, 57, 58, 58, 59, 60, 60, 61, 74, 74, 74, 75, 76, 77, 77, 78, 93, 93, 93, 93, 94, 94, 95, 95, 95, 96, 96, 96, 132, 133, 133, 133], "dispersion_cm-1": {"(ζ, 0, 0)": {"ζ = 0": [0, 0, 0, 21, 22, 23, 23, 25, 25, 27, 27, 27, 27, 27, 27, 28, 28, 28, 29, 29, 30, 30, "…", 96, 132, 133, 133, 133], "ζ = 1/2*": [13, 16, 19, 20, 21, 21, 21, 22, 24, 24, 24, 26, 26, 26, 27, "…", 96, 132, 133, 133, 133], "ζ = 1*": [16, 16, 16, 16, 20, 20, 23, 23, 24, 24, 25, 25, 26, 26, 26, 26, 28, 28, 30, 30, 30, 30, 31, 31, 33, 33, 35, 35, 37, 37, 38, 38, "…", 94, 94, 95, 95, 96, 96, 132, 132, 133, 133]}, "(ζ, ζ, 0)": {"ζ = 0": [0, 0, 0, 21, 22, 23, 23, 25, 25, 27, 27, 27, 27, 27, 27, 28, 28, 28, 29, 29, 30, 30, "…", 96, 132, 133, 133, 133], "ζ = 1/4*": [9, 10, 17, 20, 21, 22, 23, 23, 24, 25, 26, 26, 26, 26, 27, 27, 27, "…", 96, 96, 96, 96, 132, 133, 133, 133], "ζ = 1/2*": [16, 16, 17, 17, 20, 20, 24, 24, 25, 25, 25, 25, 26, 26, 27, 27, 29, 29, 29, 29, 30, 30, 31, 31, 33, 33, 35, 35, 35, 35, "…", 94, 94, 96, 96, 96, 96, 132, 132, 133, 133]}, "(0, 0, ζ)": {"ζ = 0": [0, 0, 0, 21, 21, 23, 23, 25, 25, 27, 27, 27, 27, 27, 27, 28, 28, 28, 29, 29, 30, 30, 30, 31, "…", 96, 132, 133, 133, 133], "ζ = 1/2*": [9, 9, 15, 19, 19, 23, 23, 23, 23, 24, 25, 25, 26, 26, 27, 28, 28, 29, 29, 29, 30, 30, 30, "…", 96, 96, 96, 132, 132, 133, 133], "ζ = 1*": [16, 16, 16, 16, 20, 20, 23, 23, 24, 24, 25, 25, 26, 26, 26, 26, 28, 28, 30, 30, 30, 30, 31, 31, 33, 33, 35, 35, 37, 37, 38, 38, "…", 94, 94, 95, 95, 96, 96, 132, 132, 133, 133]}}, "density_of_states": {"bin_width_cm-1": 10, "percent_of_modes": [0, 4, 18, 17, 17, 16, 3, 8, 0, 12, 0, 0, 0, 4]}, "mean_frequency_cm-1": 53, "mean_frequency_by_element_cm-1": {"Cs": 45, "Pb": 62}, "debye_temperature_of_the_mean_frequency_K": 102, "widest_gap_cm-1": 36, "branch_groups": [{"branches": 72, "range_cm-1": [0, 64], "kinetic_energy_percent": {"Cs": 66, "Pb": 34}}, {"branches": 8, "range_cm-1": [74, 78], "kinetic_energy_percent": {"Pb": 95}}, {"branches": 12, "range_cm-1": [93, 96], "kinetic_energy_percent": {"Pb": 98}}, {"branches": 4, "range_cm-1": [132, 133], "kinetic_energy_percent": {"Pb": 99}}], "zero_point_energy_meV_per_atom": 9.9, "vibrational_free_energy_meV_per_atom": {"50 K": 5, "100 K": -10, "200 K": -56, "298 K": -115, "600 K": -340, "1000 K": -699}, "vibrational_entropy_J_per_K_mol_atoms": {"50 K": 20.4, "100 K": 35.7, "200 K": 52.4, "298 K": 62.3, "600 K": 79.7, "1000 K": 92.4}, "isochoric_heat_capacity_J_per_K_mol_atoms": {"50 K": 20.2, "100 K": 23.5, "200 K": 24.6, "298 K": 24.8, "600 K": 24.9, "1000 K": 24.9}, "isochoric_specific_heat_at_298_K_J_per_g_K": 0.146, "mean_on_site_force_constant_N_per_m": {"Cs": 17, "Pb": 62}, "rms_displacement_along_one_axis_at_298_K_Å": {"Cs": 0.201, "Pb": 0.175}, "rms_displacement_along_one_axis_at_0_K_Å": {"Cs": 0.056, "Pb": 0.045}, "rms_displacement_by_axis_at_298_K_Å": {"Cs": {"c": 0.204, "perpendicular to c": 0.2}, "Pb": {"c": 0.175, "perpendicular to c": 0.176}}}, "ground_state": {"method": "r²SCAN", "program": "dft", "energy_above_hull_meV_per_atom": 0, "magnetic_order": "none"}, "notes_on_the_results": {"notes": ["The force constants are from frozen waves at Γ alone, on a superlattice that is at least 12 Å across.", "The optical frequencies at Γ are without the shift of the longitudinal modes, which takes none above the highest.", "No wave that doubles the cell was calculated.", "The remaining notes are on the crystal's structure and ground state.", "The ground state's band edges weren't searched for again with spin–orbit coupling, so its gap with that may be too wide.", "Spin–orbit coupling narrows the gap in r²SCAN little, if at all. In our tests on such compounds of Pb, Bi or Po, that gap was typically 20 to 30% narrower than HSE06's, which may itself be too wide."]}, "run_times": {"this_property": ["r²SCAN single point, 15 runs (32 atoms, 32 k-points): 16 s to 1.8 min each on 16 vCPUs, summing to 16 min.", "r²SCAN DFPT permittivity and Born charges with their ground state (32 atoms, 3×3×3 k-mesh, further k-points of its own for the field's response): 8.6 min on 16 vCPUs (AMD EPYC).", "phonopy, phonon spectrum and thermal properties from given force constants (32 atoms): 5 s on 4 vCPUs (AMD EPYC).", "phonopy, phonon density of states from given force constants (32 atoms): 3 s on 4 vCPUs (AMD EPYC).", "phonopy, phonon dispersion from given force constants (32 atoms): 2 s on 4 vCPUs (AMD EPYC).", "Together these used 6.6 vCPU-hours."]}}